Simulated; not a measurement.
{"step": "Al–O + H₂ → Al–H + H–O", "site": "one of the stack's own Al–O bonds", "place": "0.6 Å into the amorphous Al₂O₃ from interface 1, amorphous Al₂O₃ under amorphous SiO₂", "stack": "amorphous Al₂O₃ on amorphous SiO₂", "series": ["the reactions of one bond (at Al6–O86, one of the stack's own Al–O bonds) in a stack of amorphous Al₂O₃ on amorphous SiO₂, by the reagent", "the step X–Y + H₂ → X–H + H–Y (X and Y are the bond's own atoms), at the bonds of one interface in a stack of amorphous Al₂O₃ on amorphous SiO₂, at interface 1, amorphous Al₂O₃ under amorphous SiO₂"], "model": "The clean cell has 235 atoms and is 11.0 × 11.0 Å in the plane. It repeats 11 Å of amorphous Al₂O₃ and 13 Å of amorphous SiO₂, with no vacuum. The periodic stack has 11 Å of amorphous Al₂O₃ and 13 Å of amorphous SiO₂, with two abrupt interfaces and no hydrogen. Both glasses were melted and quenched together, with walls to keep their cations from mixing, on the learned potential NEP89, and then annealed on the learned potential PET-MAD, while a restraint kept the layers from polarising along the normal. This one was chosen from 8 that r²SCAN relaxed, by their energies, gaps, built-in fields and odd coordinations. r²SCAN aged it by keeping whichever of 140 local disturbances lowered it, and relaxed its atoms and its period at a fixed area. It is one model of many possible local structures.", "method": "Plane-wave PAW DFT in our DFT code, with waves that fade out about a cutoff of 510 eV and end at 561, the one k-point (¼, ¼, ¼) and 0.01 eV of Gaussian smearing. A model of springs sketched routes for this step, with its possible partners and the sides from which they meet. PET-MAD and another learned potential followed those, and proposed 2 routes. The meta-GGA r²SCAN took a single point at each one's top, and relaxed the ends of each, with all atoms free in a fixed lattice. It ran a climbing-image nudged elastic band of five inner images on 2 of them, and the one with about the lowest top is given, with a preference for the named bonds and for low ends. The screened hybrid HSE06 then relaxed that route's ends and band again. The values in the double range-separated hybrid HISS are single points on HSE06's structures. The values in r²SCAN+rVV10 and the GGA RPBE are single points on r²SCAN's structures. The periodic images of each stage's fitted dipole are removed by this study's own model of layered dielectrics. Every functional's start, top and end were solved with a search for lower electronic states. This is one step at one site of one model, and another mechanism can be lower. The energies have no vibrations, tunnelling or temperature.", "known_errors": "Against 10 measured activation energies of H₂'s reaction with dangling bonds and of the H's loss, with zero-point terms, HSE06 was 0.35 eV off on average (16% of their size). That missed our marks, but beat predicting no change between like cases. The others' mean misses were: HISS 0.36 eV (17%), r²SCAN 0.39 eV (18%). At the Si and Ge of a channel, its barriers counted from H₂ in the gas were on average 0.33 eV too low (21%), and its energies to free an H atom 0.48 eV too high (18%). Some of the measured barriers count from H₂ dissolved in the oxide, which could move that first error by 0.1 eV (6%) either way. Those are all in Si, SiGe, SiC or SiO₂, and no other material's, passivant's or step's energy was checked. In 162 cases drawn at random, a wider search from another seed found a top over 0.1 eV lower in r²SCAN for 11, by up to 1.05 eV (65% of its barrier). In 124 cases, VASP's r²SCAN barrier on the same structures differed by 0.01 eV on average (0.9%).", "conventions": "The reaction energy is the end's less the start's. Each is this route's own local minimum, with the reactants or the products side by side, and their lowest form can lie well under it. Atoms keep their numbers in the clean stack, but for added ones and the site's own H, which follow those, and z runs across the layers. Each near atom is given in one periodic image, so a bond may cross the cell's edge. An IAO charge is an atom's charge in our DFT code's intrinsic atomic orbitals.", "bonds_in_HSE06": {"broken": ["Al6–O86", "H236–H237"], "formed": ["Al6–H236", "Al52–H236", "O86–H237"]}, "barrier_eV": {"HSE06": 1.91, "HISS": 1.99, "r²SCAN": 2.02, "r²SCAN+rVV10": 2.07, "RPBE": 1.95}, "reverse_barrier_eV": {"HSE06": 0.74, "HISS": 0.76, "r²SCAN": 0.67, "r²SCAN+rVV10": 0.66, "RPBE": 0.82}, "reaction_energy_eV": {"HSE06": 1.16, "HISS": 1.23, "r²SCAN": 1.35, "r²SCAN+rVV10": 1.41, "RPBE": 1.13}, "eV over the neutral site alone and H₂ in the gas": {"start": {"HSE06": 0.25, "HISS": 0.21, "r²SCAN": 0.18, "r²SCAN+rVV10": 0.07, "RPBE": 0.55}, "top": {"HSE06": 2.16, "HISS": 2.2, "r²SCAN": 2.2, "r²SCAN+rVV10": 2.14, "RPBE": 2.5}, "end": {"HSE06": 1.42, "HISS": 1.44, "r²SCAN": 1.52, "r²SCAN+rVV10": 1.48, "RPBE": 1.68}}, "agreement_of_the_functionals": {"spread_of_the_barrier": "0.16 eV, or 8% of HSE06's barrier", "all_give_the_reaction_energy_one_sign": true}, "paths": {"HSE06": {"distance_along_it_angstrom": [0.0, 1.1, 3.21, 4.03, 5.96, 7.95, 9.43], "uncorrected_energy_eV": [0.0, 0.03, 0.52, 0.43, 0.88, 1.91, 1.17], "lengths_angstrom": {"Al6–O86": [2.01, 2.02, 2.02, 2.02, 2.45, 2.97, 2.94], "Al6–H236": [3.58, 3.84, 3.14, 3.2, 2.11, 1.67, 1.66], "Al52–H236": [3.61, 3.49, 2.47, 2.74, 2.45, 2.18, 1.77], "O86–H237": [4.03, 3.66, 3.17, 2.84, 2.33, 1.16, 1.0], "H236–H237": [0.76, 0.75, 0.74, 0.74, 0.75, 1.02, 2.12]}}, "r²SCAN": {"distance_along_it_angstrom": [0.0, 1.06, 2.73, 4.28, 5.94, 7.38, 8.83], "uncorrected_energy_eV": [0.0, 0.01, 0.39, 0.59, 1.28, 2.02, 1.35], "lengths_angstrom": {"Al6–O86": [2.01, 2.01, 2.02, 2.03, 2.74, 2.97, 2.93], "Al6–H236": [3.59, 4.03, 3.43, 2.38, 2.04, 1.66, 1.65], "Al52–H236": [3.62, 3.78, 2.98, 2.44, 2.45, 2.17, 1.77], "O86–H237": [4.04, 3.57, 3.06, 2.51, 2.02, 1.13, 1.0], "H236–H237": [0.76, 0.75, 0.74, 0.75, 0.75, 1.06, 2.13]}}}, "hydrogen's_vibrations_in_r²SCAN": {"moving_atoms_with_all_others_held": ["H236", "H237"], "harmonic_modes_per_cm": {"start": [372, 456, 515, 739, 917, 4193], "top": [327, 677, 1153, 1409, 1748, 1985], "end": [849, 898, 1117, 1402, 1859, 2831], "H₂ in the gas": [4437]}, "note": "The top's unstable mode needs atoms that are held here, so it isn't among these, and the top's zero-point term keeps a mode too many.", "zero_point_energy_to_add_eV": {"barrier": {"H": 0.007, "D": 0.005}, "top_over_H₂_in_the_gas": {"H": 0.18, "D": 0.13}, "reverse_barrier": {"H": -0.103, "D": -0.073}, "reaction_energy": {"H": 0.109, "D": 0.077}}}, "rates": {"about": "Estimates as (kT/h) exp(−barrier/kT), with any zero-point term above, and with no entropy or tunnelling. They are for atoms that already lie as at that end, so the supply of a reactant isn't in them. A barrier under 0.15 eV has none, nor has a path with no top between its ends, or an end that is held or that lies over a dip. The isotope ratio is from the harmonic partition functions of the modes above. An error of 0.1 eV is a factor of 18 at 125 °C, and of 6 at 400 °C.", "forward at 125 °C": {"log10_per_second": {"HSE06": -11.3, "HISS": -12.4, "r²SCAN": -12.7, "r²SCAN+rVV10": -13.4, "RPBE": -11.9}, "spread_in_decades": 2.1, "rate_over_that_with_D_for_every_moving_H": 1.2}, "forward at 400 °C": {"log10_per_second": {"HSE06": -1.2, "HISS": -1.8, "r²SCAN": -2.0, "r²SCAN+rVV10": -2.4, "RPBE": -1.5}, "spread_in_decades": 1.2, "rate_over_that_with_D_for_every_moving_H": 1.3}, "reverse at 125 °C": {"log10_per_second": {"HSE06": 4.9, "HISS": 4.6, "r²SCAN": 5.7, "r²SCAN+rVV10": 5.9, "RPBE": 3.8}, "spread_in_decades": 2.1, "rate_over_that_with_D_for_every_moving_H": 2.0}, "reverse at 400 °C": {"log10_per_second": {"HSE06": 8.4, "HISS": 8.2, "r²SCAN": 8.9, "r²SCAN+rVV10": 9.0, "RPBE": 7.8}, "spread_in_decades": 1.2, "rate_over_that_with_D_for_every_moving_H": 1.4}}, "electrons_in_HSE06": {"gap of amorphous Al₂O₃, eV": 5.44, "start": {"iao_charges": {"H236": 0.06, "H237": 0.05, "Al6": 1.35, "O86": -0.88}}, "top": {"iao_charges": {"H236": -0.21, "H237": 0.27, "Al6": 1.28, "O86": -0.85}}, "end": {"iao_charges": {"H236": -0.28, "H237": 0.38, "Al6": 1.26, "O86": -0.78}}}, "ends_in_HSE06": {"start": [{"atom": "H236", "bonds_angstrom": {"H237": 0.756}}, {"atom": "H237", "bonds_angstrom": {"H236": 0.756}}, {"atom": "Al6", "bonds_angstrom": {"O110": 1.768, "O206": 1.816, "O98": 1.849, "O94": 1.873, "O86": 2.011}}, {"atom": "O86", "bonds_angstrom": {"Si164": 1.679, "Al52": 1.785, "Al6": 2.011}, "bond_angles_degrees": [114.4, 115.4, 116.4]}], "end": [{"atom": "H236", "bonds_angstrom": {"Al6": 1.657, "Al52": 1.77}, "bond_angles_degrees": [134.2]}, {"atom": "H237", "bonds_angstrom": {"O86": 0.999}}, {"atom": "Al6", "bonds_angstrom": {"H236": 1.657, "O110": 1.78, "O98": 1.791, "O94": 1.879, "O206": 1.91}}, {"atom": "O86", "bonds_angstrom": {"H237": 0.999, "Si164": 1.678, "Al52": 1.846}, "bond_angles_degrees": [106.0, 110.6, 140.4]}]}, "near_atoms_in_HSE06_angstrom": {"start": {"H237": [-1.94, -0.61, -2.9], "H236": [-2.06, -0.89, -2.21], "O86": [0.11, 0.47, 0.39], "Al6": [0.86, -1.31, -0.17], "Al52": [0.02, 1.73, -0.87], "O206": [0.0, -2.02, 1.27], "O110": [2.48, -0.72, 0.22], "Si164": [0.63, 1.03, 1.89], "O62": [1.54, 1.39, -1.76], "O94": [-0.75, -1.87, -0.94], "O116": [-1.54, 1.72, -1.75], "Al39": [-1.79, -2.14, 0.45], "O104": [1.05, -0.24, 2.81], "Si133": [0.29, -1.68, 2.82], "O122": [-2.72, -0.97, 1.38], "O178": [-0.19, 3.36, -0.31], "O166": [1.78, 2.05, 1.53], "O98": [1.51, -2.55, -1.38], "O77": [-2.48, 2.22, 0.97], "O203": [-0.5, 1.93, 2.62], "O129": [-3.85, 0.78, -0.78], "O213": [-3.38, -2.09, -0.72], "Al23": [-0.1, -3.34, -1.7], "Si132": [3.85, -1.52, 0.48], "O189": [0.72, -0.25, -4.08], "Al47": [-3.27, 0.86, -2.48], "O205": [-2.29, 1.11, -4.07], "O200": [-4.58, -0.45, -3.03], "O169": [-2.84, -1.36, -5.12]}, "top, those over 0.1 Å from the start": {"H237": [0.0, 0.0, 0.0], "H236": [0.06, -0.39, -0.94], "O86": [-0.08, 0.91, 0.72], "Al6": [0.86, -1.71, -0.31], "O206": [-0.08, -1.79, 1.25], "O110": [2.37, -0.89, 0.14], "Si164": [0.54, 1.27, 2.2], "O94": [-0.79, -2.53, -0.81], "Al39": [-1.84, -2.23, 0.53], "O104": [0.98, -0.09, 2.95], "Si133": [0.27, -1.55, 2.82], "O166": [1.72, 2.27, 1.91], "O98": [1.53, -2.8, -1.53], "O77": [-2.49, 2.28, 1.1], "O203": [-0.59, 2.12, 2.98], "Al23": [-0.08, -3.67, -1.85]}, "end, those over 0.1 Å from the start": {"H237": [-0.23, -0.04, 0.96], "H236": [0.01, -0.2, -1.13], "O86": [-0.04, 0.94, 0.94], "Al6": [0.79, -1.5, -0.48], "Al52": [0.02, 1.54, -0.81], "O206": [-0.13, -1.52, 1.19], "O110": [2.34, -0.8, 0.07], "Si164": [0.52, 1.35, 2.46], "O94": [-0.79, -2.44, -0.84], "Al39": [-1.89, -2.22, 0.48], "O104": [0.92, -0.09, 3.1], "Si133": [0.23, -1.54, 2.8], "O122": [-2.83, -1.03, 1.41], "O178": [-0.17, 3.26, -0.3], "O166": [1.68, 2.36, 2.2], "O98": [1.51, -2.74, -1.55], "O77": [-2.48, 2.19, 1.23], "O203": [-0.67, 2.12, 3.2], "Al23": [-0.08, -3.64, -1.82], "Si132": [3.73, -1.51, 0.45], "O200": [-4.52, -0.48, -2.95]}}, "other_routes_in_r²SCAN": ["Its top lies 0.00 eV over the given one's, and in it O77–H237 also forms and O86–H237 doesn't change as named."], "run_times": ["r²SCAN relaxation in our DFT code (235 atoms): 40 s on 16 vCPUs (AMD EPYC).", "r²SCAN single point with a search for lower states in our DFT code, 4 runs (235 to 237 atoms): 67 to 141 s each on 16 vCPUs (AMD EPYC, Intel Xeon).", "sketches of the reaction's routes from a model of springs: 5 s on 2 vCPUs (Intel Xeon).", "searches for saddles and their ends with a learned potential, and not DFT (237 atoms): 93 s on one shared H100.", "r²SCAN single point in our DFT code, 2 runs (237 atoms): 28 to 71 s each on 16 vCPUs (AMD EPYC, Intel Xeon).", "r²SCAN relaxation of a reaction's end in our DFT code, 4 runs (237 atoms): 81 to 199 s each on 16 vCPUs (AMD EPYC, AMD EPYC 9755, Intel Xeon).", "search of the reaction's routes with the learned potential PET-MAD (237 atoms): 915 s on 16 vCPUs (AMD EPYC).", "r²SCAN elastic band in our DFT code, 2 runs (237 atoms): 755 to 1,111 s each on 16 vCPUs (Intel Xeon).", "HSE06 relaxation in our DFT code (235 atoms): 16 s on one H200.", "HSE06 single point with a search for lower states in our DFT code (235 atoms): 25 s on one H200.", "HSE06 relaxation of a reaction's end in our DFT code, 2 runs (237 atoms): 187 to 204 s each on 16 vCPUs (AMD EPYC).", "HSE06 elastic band in our DFT code (237 atoms): 5,396 s on 16 vCPUs (Intel Xeon).", "HSE06 single point with a search for lower states in our DFT code, 3 runs (237 atoms): 26 s each on one H100.", "HISS single point with a search for lower states in our DFT code, 3 runs (237 atoms): 39 to 41 s each on one H100.", "HISS single point with a search for lower states in our DFT code (235 atoms): 36 s on one H200.", "RPBE single point with a search for lower states in our DFT code, 4 runs (235 to 237 atoms): 70 to 161 s each on 16 vCPUs (Intel Xeon).", "r²SCAN+rVV10 single point with a search for lower states in our DFT code, 4 runs (235 to 237 atoms): 94 to 317 s each on 16 vCPUs (AMD EPYC, Intel Xeon).", "r²SCAN displacements of hydrogen in our DFT code, 3 runs (237 atoms): 248 to 398 s each on 16 vCPUs (Intel Xeon)."]}